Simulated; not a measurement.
{"formula": "La2O2(SO4)", "space_group": "C2/c", "property": "point defect", "of": {"defect": "N on O's site", "site": ["O", "8f", 0.0888, 0.3657, 0.7931]}, "method": {"name": "HSE06 supercell at one k-point, with the atoms held where r²SCAN left them after a search in PBEsol, and corrected for its size", "program": "VASP 6.6.1, with our DFT code for the band gap and the permittivities, and pydefect 0.10.1 for the correction", "known_error": "Only two deep acceptors' levels were checked, which were 0.06 and 0.13 eV deeper than measured."}, "notes": ["Only the nearest neighbours are listed, so longer bonds may be left out.", "The remaining notes are on the crystal's structure and ground state.", "The gap in r²SCAN is typically 20 to 30% too narrow, by our tests."], "caution": "Some of these results are doubtful; see the notes after them.", "structure": {"cell": {"a": 14.409, "b": 4.288, "c": 8.389, "beta": 107.05}, "sites": [["La", "8f", 0.1673, 0.0057, 0.0836], ["S", "4e", 0, 0.442, 0.25], ["O", "8f", 0.001, 0.2387, 0.3941], ["O", "8f", 0.0888, 0.3657, 0.7931], ["O", "8f", 0.2473, 0.4869, 0.6236]], "relaxed_in": "r²SCAN", "starting_structure": "a calculated one from the Materials Project"}, "values": {"host_band_gap_eV": 6.79, "stable_charges": null, "transition_levels": [{"charges": "+3/+2", "above_valence_band_eV": 1.21, "below_conduction_band_eV": 5.58}, {"charges": "+2/0", "above_valence_band_eV": null, "below_conduction_band_eV": null}, {"charges": "0/-1", "above_valence_band_eV": 1.88, "below_conduction_band_eV": 4.91}]}, "ground_state": {"method": "r²SCAN", "program": "our DFT code", "energy_above_hull_meV_per_atom": 0, "magnetic_order": "none"}, "notes_on_the_results": {"notes": ["Charges from +3 to −1 were calculated, in a supercell of 72 atoms whose images lie 9.6 Å apart. There, at one mean-value k-point, away from Γ, VASP relaxed 20 defect structures with PBEsol, and then, with r²SCAN, the best at each charge that the defect held. A relaxation stops, often at its first step in the second functional, once it is predicted to gain under 4 meV more in the first or 8 meV in the second, and that gain is counted. One that runs out of steps may have up to 50 meV left. The size correction (after Kumagai and Oba) uses a static permittivity of 10.3 to 17.3 by axis. Of three sites it is on the one that is lowest at a charge of −1, by 0.11 and 1.29 eV in PBEsol. Its other charges were started only there, and on another site its levels may differ.", "VASP then ran HSE06 on five of the defect's structures and on the perfect cell, with the atoms held. Those are the states that were stable in r²SCAN or might become so, and the hybrid hasn't tested any other charge. The valence-band top is the perfect cell's highest level, moved by r²SCAN's step from its k-point to the true top, and the gap of 6.8 eV is HSE06's by our DFT code.", "The study in r²SCAN has these doubts. The closed shell at a charge of +1 came out unstable beside a stable open one, from whose structure it wasn't started. So a lower form or spin of it may have been missed, and its energy and levels aren't settled. The hybrid ran only on its structures, so a level beside a charge of +1 isn't settled here either.", "As the Fermi level rises through the gap, the defect's charge seems to go from +3 to +2, then 0, then −1. (+3/+2) lies 1.21 eV above the valence-band top and 5.58 eV below the conduction-band bottom. (+2/0) isn't settled, and came out 1.40 eV above the valence-band top and 5.39 eV below the conduction-band bottom. It takes more than one electron at once, but there the charge +1 lies 0.03 eV higher, so near that a negative U isn't shown. (0/−1) lies 1.88 eV above the valence-band top and 4.91 eV below the conduction-band bottom.", "Counting from the valence-band top, the study from r²SCAN's energies, in the same gap, has (+3/+2) at 1.11 eV; (+2/0) at 1.26 eV; (0/−1) at 1.88 eV. Not all of that study's levels are settled.", "At a charge of −1, it has 1 S at 1.49 Å, where O had 1 S at 1.47 Å. At a charge of 0, with one unpaired electron and 68% of the atoms' spin on one N, it has 1 S at 1.54 Å, where O had 1 S at 1.47 Å. At a charge of +2, with one unpaired electron and 85% of the atoms' spin on one N and one O, it has 1 O at 1.32 Å, where O had 1 S at 1.47 Å (of which 1 S is now 1.68 Å away), and lies 0.7 Å off the site, and one O atom has moved 1.7 Å towards the defect's site. At a charge of +3, it has 2 O at 1.40 Å, where O had 1 S at 1.47 Å (of which 1 S is now 1.99 Å away), and lies 1.1 Å off the site, and 2 O atoms have moved 0.9 to 1.1 Å towards the defect's site.", "At a charge of +2, HSE06 leaves a force of 1.1 eV/Å, net of any in the perfect cell, on an atom, so that state might gain up to some tenths of an eV by relaxing.", "Much of the conduction-band bottom lies on La, whose 4f levels r²SCAN misplaces, so the defect's levels are less sure than usual.", "HSE06 often makes so wide a gap too narrow, by a few tenths of an eV or, in the widest, by over 2 eV, so levels may lie further from one edge or both than is given, and one just inside the true gap may be missed."]}, "run_times": {"this_property": ["Our DFT code, r²SCAN single point (18 atoms, 36 k-points): 9 s on 4 vCPUs (AMD EPYC).", "Our DFT code, HSE06 single point with band energies (18 atoms, 30 k-points, bands at 3 k-points): 90 s on 16 vCPUs (AMD EPYC).", "Our DFT code, r²SCAN single point with band energies (18 atoms, 80 k-points, bands at 4 k-points): 16 s on 4 vCPUs (AMD EPYC).", "Our DFT code, r²SCAN DFPT Γ-point phonons, permittivity and Born charges with their ground state (18 atoms, 36 k-points, further k-points of its own for the field's response): 34 s on 16 vCPUs (AMD EPYC).", "pydefect, finite-size charge corrections, 25 runs: 2 to 4 s each on 4 vCPUs, summing to 66 s.", "Its runs, timed or not, include those on the perfect crystal, and the semilocal search for the defect's structures."]}}